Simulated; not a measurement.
{"formula": "Er3Au3Sb4", "space_group": "I-43d", "property": "orbital make-up of the electronic states", "method": {"name": "r²SCAN, with Löwdin's projections of the states", "program": "our DFT code", "known_error": "In our tests on 61 crystals, our DFT code and VASP agreed within 0.05 eV on a centre and 1 point on a share nine times in ten, but another choice of orbitals often changes a share by 10 to 60% of itself, and typically moves a centre by 0.1 eV, or by 0.3 for an early metal's d and 0.7 for a metal's p."}, "notes": ["Our DFT code projects the states on free atoms' orbitals, made orthogonal by Löwdin's method, and our own script averages over energy, so counts and shares are approximate.", "A shell's centre is the mean energy of the middle 80% of its filled states, over all its element's atoms, and its marks are the means around their 10% and 90% points. Its count includes its share of the bonds, so a formally empty shell has one too.", "Energies are from the valence-band top, and states are counted down to −12 eV, or −17 for Er 5d, Sb 5s and Sb 5p. A shell may have gaps between its marks, so its centre is a mean and needn't be a level. Weight in a distant band can pull a mark far out, and the centre too.", "The shares of the highest filled and the lowest empty state are means over any states that are degenerate with them. Those within 0.3 eV can differ, since a flatter band nearby can outweigh that state.", "The rest of the states lies in shells that aren't named, such as most elements' outer s, or in no orbital, as between the atoms. Most metals' empty p shells aren't projected on, so their neighbours' counts and shares take in part of that weight.", "The d shell of Er is wide enough to take in part of the neighbours' states, so its weight in the filled states can be too high.", "These states are calculated without spin–orbit coupling, which would split Au 5d and Sb 5p.", "The remaining notes are on the crystal's structure and ground state.", "Er is calculated as trivalent, with its 4f electrons held in the core, so their moment and levels are left out. Its PAW file is pslibrary's, regenerated with an added f projector that was set by agreement with VASP.", "With spin–orbit coupling a gap in r²SCAN is usually too narrow, so it needn't be nearer the real one than the gap without.", "The ground state's values with spin–orbit coupling are our DFT code's without it, plus the changes that VASP finds in r²SCAN, since our DFT code can't add it with our PAW files that hold 4f electrons in the core."], "caution": "The crystal's structure or ground state is in some doubt; see the notes after the results.", "structure": {"cell": {"a": 9.832}, "sites": [["Er", "12a", 0.375, 0, 0.25], ["Au", "12b", 0.875, 0, 0.25], ["Sb", "16c", 0.0881, 0.0881, 0.0881]], "relaxed_in": "r²SCAN", "starting_structure": "a calculated one from the Materials Project"}, "values": {"filled_shells": {"Er 5d": {"electrons_per_atom": 2.1, "centre_eV": -2.7, "lower_mark_eV": null, "upper_mark_eV": -0.4}, "Au 5d": {"electrons_per_atom": 9.6, "centre_eV": -5.32, "lower_mark_eV": -6.1, "upper_mark_eV": -3.9}, "Sb 5s": {"electrons_per_atom": 1.6, "centre_eV": -9.27, "lower_mark_eV": -10.8, "upper_mark_eV": -3.6}, "Sb 5p": {"electrons_per_atom": 3.7, "centre_eV": -2.78, "lower_mark_eV": -6.2, "upper_mark_eV": -0.5}}, "shares_within_0.3_eV_of_the_valence_band_top_percent": {"Sb 5p": 56, "Er 5d": 29, "Au 5d": 6, "Sb 5s": 1, "the rest": 8}, "shares_within_0.3_eV_of_the_conduction_band_bottom_percent": {"Er 5d": 44, "Sb 5p": 23, "Au 5d": 7, "Sb 5s": 5, "the rest": 21}, "shares_of_the_highest_filled_state_percent": {"Sb 5p": 52, "Er 5d": 36, "Au 5d": 4, "Sb 5s": 1, "the rest": 7}, "shares_of_the_lowest_empty_state_percent": {"Er 5d": 50, "Sb 5p": 24, "Au 5d": 10, "the rest": 15}}, "ground_state": {"method": "r²SCAN", "program": "our DFT code", "energy_above_hull_meV_per_atom": 0, "magnetic_order_without_4f_moments": "none"}, "notes_on_the_results": {"notes": ["Part of Er 5d lies far down, among the s bands, which pull its lower mark down to −7.9 eV, so that isn't given as a value.", "The remaining notes are on the crystal's structure and ground state.", "The ground state's band edges weren't searched for again with spin–orbit coupling, so its gap with that may be too wide.", "Without spin–orbit coupling, a narrow gap in r²SCAN of a compound of Sb, Te, Hg or Tl can be too wide as well as too narrow."]}, "run_times": {"this_property": ["Our DFT code, r²SCAN single point with density of states (20 atoms, 5×5×5 k-mesh, 8×8×8 k-mesh for the density of states): 57 s on 16 vCPUs (AMD EPYC)."]}}